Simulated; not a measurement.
{"formula": "LuCrO4Cl", "space_group": "C2/m", "property": "relaxed structure and formation energy", "method": {"name": "r²SCAN", "program": "dft", "known_error": "On oxides and halides in our tests, it missed measured formation enthalpies by 0.07 eV per atom and volumes by 1% on average. Its competing phases and elements may have used any of our builds. Put on one zero, their energies agreed within 0.13 meV per atom in nine of ten, but about one magnetic run in fifty ended in another state."}, "notes": ["A learned potential took the relaxation's first steps, and DFT finished it. No distortion of lower symmetry was looked for, except any that an order of spins or orbitals brings, so the crystal may be unstable against one.", "The hull is built from a list of measured and predicted phases of these elements, in the same method. Most of those were relaxed by a learned potential and then loosely by DFT, which in a few left the potential's cell as it was.", "In our tests the cohesive energies of 22 transition metals missed by 0.4 eV per atom on average, and a compound carries its elements' errors in proportion.", "A label such as O1 counts that element's sites, in the structure's order.", "Our list of phases has no other structure of this formula, so none was compared.", "The gap in r²SCAN is typically 20 to 30% too narrow, by our tests."], "structure": {"cell": {"a": 9.771, "b": 6.995, "c": 6.527, "beta": 105.61}, "sites": [["Lu", "4i", 0.2238, 0, 0.1131], ["Cr", "4i", 0.3613, 0, 0.7306], ["Cl", "4i", 0.0145, 0, 0.7614], ["O", "4i", 0.2871, 0, 0.4784], ["O", "4i", 0.4678, 0, 0.2265], ["O", "8j", 0.1913, 0.3147, 0.1482]], "relaxed_in": "r²SCAN", "before_relaxation": {"source": "a guess, made by putting other elements into a known structure and scaling its cell", "space_group": "C2/m", "cell": {"a": 9.812, "b": 7.112, "c": 6.53, "beta": 104.48}, "sites": [["Lu", "4i", 0.2247, 0, 0.1249], ["Cr", "4i", 0.3618, 0, 0.7357], ["Cl", "4i", 0.019, 0, 0.763], ["O", "4i", 0.2865, 0, 0.4961], ["O", "4i", 0.4763, 0, 0.2351], ["O", "8j", 0.1855, 0.3244, 0.1447]]}}, "values": {"formation_energy_eV_per_atom": -2.494, "energy_above_hull_meV_per_atom": 0, "cohesive_energy_eV_per_atom": 5.42, "band_gap_eV": 1.55, "gap_is_direct": false, "least_direct_gap_eV": 1.83, "density_g_per_cm3": 5.05, "volume_Å3_per_atom": 15.35, "magnetic_order": "none", "dimensions_of_bonding": 3, "is_polar": false, "nearest_neighbours_Å": {"Cr–O": 1.61, "Lu–O": 2.24, "Lu–Cl": 2.63}, "neighbours": {"Lu": "6 O (2 at 2.24, 2 at 2.30 and 2 at 2.46 Å) and 2 Cl at 2.63 and 2.67 Å [LuO₆Cl₂ triangular dodecahedron]", "Cr": "4 O (1 at 1.61, 1 at 1.62 and 2 at 1.67 Å) [CrO₄ tetrahedron, angles 102 to 112°]", "Cl": "2 Lu at 2.63 and 2.67 Å (106° apart)", "O1": "1 Cr at 1.61 Å and 1 Lu at 2.30 Å", "O2": "1 Cr at 1.62 Å and 1 Lu at 2.30 Å", "O3": "1 Cr at 1.67 Å and 2 Lu at 2.24 and 2.46 Å"}, "shortest_distances_of_other_pairs_Å": {"Lu–Cr": 3.14, "Cr–Cr": 3.82, "Lu–Lu": 3.88}, "lowest_mixture_of_other_formulas": [{"formula": "Lu2Cr3O12", "space_group": "Fddd", "share_of_atoms": 0.809, "formation_energy_eV_per_atom": -2.441, "structure_is_by_analogy": true}, {"formula": "LuCl3", "space_group": "C2/m", "share_of_atoms": 0.191, "formation_energy_eV_per_atom": -2.568, "structure_is_from": "Alexandria"}], "energy_above_that_mixture_meV_per_atom": -29}, "notes_on_the_results": {"notes": ["Through its 2 Cl and 6 O, Lu shares edges with 3 Lu and 1 Cr, and corners with 4 Cr. Through its 4 O, Cr shares an edge with 1 Lu, and corners with 4 Lu.", "The formation energy is relative to hcp Lu (ferromagnetic in r²SCAN, unlike the real metal; the moments lower that metal by about 25 meV per Lu atom), antiferromagnetic bcc Cr, Cl₂ molecules and O₂ molecules.", "No moments survive from a start with parallel spins.", "The band gap is indirect, from a point near k = (0, 0.52, 0) to the zone-boundary point k = (0, 0, 0.5). The least direct gap lies at a point near k = (0.29, 0.43, 0.01). Here k is in the reciprocal axes of the conventional cell."]}, "run_times": {"relaxation_and_ground_state": ["The learned potential PET-OMat, first guess at the structure, which DFT may not use (14 atoms): 12 s on 4 vCPUs (AMD EPYC).", "r²SCAN single point, 2 runs (14 atoms): 23 s (48 k-points, spin-polarised) and 27 s (180 k-points) on 4 vCPUs (Intel Xeon).", "r²SCAN relaxation (14 atoms, 48 k-points, 6 steps): 5 s on 16 vCPUs (AMD EPYC).", "r²SCAN single point with band energies, 2 runs (14 atoms, 48 k-points): 4 s (bands at 78 k-points) and 14 s (bands at 107 k-points) on 16 vCPUs.", "r²SCAN single point with band energies (14 atoms, 48 k-points, bands at 45 k-points): 24 s on 4 vCPUs (Intel Xeon).", "Together these used 12 vCPU-minutes."]}}